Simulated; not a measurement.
{"material": "amorphous Hf₀.₇Y₀.₃O₁.₈₅ on GaN", "family": "amorphous insulators on GaN and silicon carbide", "design": {"channel": "GaN", "host": "Hf", "guest": "Y", "share": 0.3, "nitrogen": 0}, "what": "one periodic stack of amorphous Hf₀.₇Y₀.₃O₁.₈₅ and GaN(0001), with two interfaces", "formula": "Ga120Hf28Y12H18N120O83", "method": "Quenched from the melt with the learned potential PET-MAD, and partly relaxed in r²SCAN with the channel's inner planes held. The barriers use this stack's line-up, HSE06 edges for the channel, and dielectric-dependent PBE0 edges for the vibrating glass. The channel is two mirrored halves, whose backs are capped with hydrogen and face each other across a gap.", "check_against_measurements": {"summary": "Barriers for holes were compared with 18 photoemission values from three groups, mostly of simple oxides on GaN. A change of insulator within one group's values was 0.63 eV off, against 1.03 eV for predicting no change, but among the metal oxides alone it was hardly better than predicting no change. Barriers for electrons failed the same check (1.6 eV off, no better than no change), and oxynitrides, the interface's own dipole and the other properties are unchecked.", "properties": {"barrier for holes": {"bar": "missed, with an error in a change of 0.63 eV, where 0.5 was allowed and predicting no change gives 1.03", "least_change_taken_as_resolved": "0.65 eV"}}, "failed": {"barrier for electrons": "an error in a change of 1.63 eV, against a bar of 0.50 and 1.60 for predicting no change"}}, "known_limit": "Against 12 measured cases on GaN and SiC, ten of this method's conduction edges were within about 0.8 eV, as often high as low. MgO's was about 3 eV too low, and that of an oxide of Al and Ti 1.5 eV too high. So a change in the barrier for electrons between insulators was no better than predicting none.", "caveats": ["By our own rule, a cell is partly crystallised if its cations' strongest Bragg peak is over half a perfect crystal's. Glassy ones have 0.15 to 0.4 of it, and some lie between.", "The hybrid's gaps of these glasses can miss those of real films by about 2 eV either way. Silica's is 9.9 eV against a measured 8.9 (Afanas'ev and Stesmans, 2000), and MgO's barriers on GaN are 2.3 eV for holes and 0.1 for electrons, against a measured 1.2 and 2.8 (Supardan and colleagues, 2019)."], "against_photoemission": "This very pair wasn't compared. In the check's HfO₂ on GaN, the barrier for holes is 0.31 eV above the median of 2 series of measurements (whose values span 1.3 eV). This design may miss by another amount.", "quench_ps": 13.8, "partly_crystallised": false, "strongest_bragg_peak_of_the_cations": 0.356, "barriers_ev": {"electrons": 1.753, "holes": 1.281}, "r2scan_gap_at_one_k_point_ev": 2.337, "largest_force_left_ev_angstrom": 0.082, "structure_from_learned_potential": {"lattice_angstrom": [[9.567, 5.524, 0.0], [-9.567, 5.524, 0.0], [0.0, 0.0, 46.065]], "sites_fractional": [["Ga", 0.0049, 0.502, 0.6068], ["Ga", 0.1726, 0.8404, 0.6107], ["Ga", 0.0036, 0.001, 0.6101], ["Ga", 0.1731, 0.3343, 0.6084], ["Ga", 0.3334, 0.6675, 0.6083], ["Ga", 0.3396, 0.1696, 0.6096], ["Ga", 0.503, 0.5034, 0.6086], ["Ga", 0.671, 0.8372, 0.6093], ["Ga", 0.5043, 0.0061, 0.6075], ["Ga", 0.6735, 0.3416, 0.6093], ["Ga", 0.8369, 0.6704, 0.6096], ["Ga", 0.8382, 0.1707, 0.609], ["N", 0.1705, 0.6735, 0.595], ["N", 0.3384, 0.0048, 0.5948], ["N", 0.1709, 0.1663, 0.5956], ["N", 0.3363, 0.5026, 0.5947], ["N", 0.5041, 0.8373, 0.5955], ["N", 0.5048, 0.3371, 0.5953], ["N", 0.6695, 0.671, 0.5956], ["N", 0.8362, 0.0026, 0.5955], ["N", 0.6724, 0.1727, 0.5953], ["N", 0.8378, 0.505, 0.5945], ["N", 0.0038, 0.8358, 0.5958], ["N", 0.0054, 0.3327, 0.5947], ["Ga", 0.1675, 0.6685, 0.5528], ["Ga", 0.3334, 0.0005, 0.5527], ["Ga", 0.1671, 0.1661, 0.5531], ["Ga", 0.3337, 0.5003, 0.5525], ["Ga", 0.5009, 0.8338, 0.5528], ["Ga", 0.5006, 0.3334, 0.5529], ["Ga", 0.6672, 0.6674, 0.553], ["Ga", 0.8338, 0.0003, 0.553], ["Ga", 0.6678, 0.1679, 0.5528], ["Ga", 0.8335, 0.5007, 0.5526], ["Ga", 0.0007, 0.8336, 0.5533], ["Ga", 0.0006, 0.3327, 0.5525], ["N", 0.0, 0.5, 0.5388], ["N", 0.1667, 0.8333, 0.5388], ["N", 0.0, 0.0, 0.5388], ["N", 0.1667, 0.3333, 0.5388], ["N", 0.3333, 0.6667, 0.5388], ["N", 0.3333, 0.1667, 0.5388], ["N", 0.5, 0.5, 0.5388], ["N", 0.6667, 0.8333, 0.5388], ["N", 0.5, 0.0, 0.5388], ["N", 0.6667, 0.3333, 0.5388], ["N", 0.8333, 0.6667, 0.5388], ["N", 0.8333, 0.1667, 0.5388], ["Ga", 0.0, 0.5, 0.4963], ["Ga", 0.1667, 0.8333, 0.4963], ["Ga", 0.0, 0.0, 0.4963], ["Ga", 0.1667, 0.3333, 0.4963], ["Ga", 0.3333, 0.6667, 0.4963], ["Ga", 0.3333, 0.1667, 0.4963], ["Ga", 0.5, 0.5, 0.4963], ["Ga", 0.6667, 0.8333, 0.4963], ["Ga", 0.5, 0.0, 0.4963], ["Ga", 0.6667, 0.3333, 0.4963], ["Ga", 0.8333, 0.6667, 0.4963], ["Ga", 0.8333, 0.1667, 0.4963], ["N", 0.1667, 0.6667, 0.4824], ["N", 0.3333, 1.0, 0.4824], ["N", 0.1667, 0.1667, 0.4824], ["N", 0.3333, 0.5, 0.4824], ["N", 0.5, 0.8333, 0.4824], ["N", 0.5, 0.3333, 0.4824], ["N", 0.6667, 0.6667, 0.4824], ["N", 0.8333, 1.0, 0.4824], ["N", 0.6667, 0.1667, 0.4824], ["N", 0.8333, 0.5, 0.4824], ["N", 0.0, 0.8333, 0.4824], ["N", 1.0, 0.3333, 0.4824], ["Ga", 0.1667, 0.6667, 0.4399], ["Ga", 0.3333, 1.0, 0.4399], ["Ga", 0.1667, 0.1667, 0.4399], ["Ga", 0.3333, 0.5, 0.4399], ["Ga", 0.5, 0.8333, 0.4399], ["Ga", 0.5, 0.3333, 0.4399], ["Ga", 0.6667, 0.6667, 0.4399], ["Ga", 0.8333, 1.0, 0.4399], ["Ga", 0.6667, 0.1667, 0.4399], ["Ga", 0.8333, 0.5, 0.4399], ["Ga", 0.0, 0.8333, 0.4399], ["Ga", 1.0, 0.3333, 0.4399], ["N", 0.0, 0.5, 0.4261], ["N", 0.1667, 0.8333, 0.4261], ["N", 0.0, 0.0, 0.4261], ["N", 0.1667, 0.3333, 0.4261], ["N", 0.3333, 0.6667, 0.4261], ["N", 0.3333, 0.1667, 0.4261], ["N", 0.5, 0.5, 0.4261], ["N", 0.6667, 0.8333, 0.4261], ["N", 0.5, 0.0, 0.4261], ["N", 0.6667, 0.3333, 0.4261], ["N", 0.8333, 0.6667, 0.4261], ["N", 0.8333, 0.1667, 0.4261], ["Ga", 0.0, 0.5, 0.3836], ["Ga", 0.1667, 0.8333, 0.3836], ["Ga", 0.0, 0.0, 0.3836], ["Ga", 0.1667, 0.3333, 0.3836], ["Ga", 0.3333, 0.6667, 0.3836], ["Ga", 0.3333, 0.1667, 0.3836], ["Ga", 0.5, 0.5, 0.3836], ["Ga", 0.6667, 0.8333, 0.3836], ["Ga", 0.5, 0.0, 0.3836], ["Ga", 0.6667, 0.3333, 0.3836], ["Ga", 0.8333, 0.6667, 0.3836], ["Ga", 0.8333, 0.1667, 0.3836], ["N", 0.1667, 0.6667, 0.3697], ["N", 0.3333, 1.0, 0.3697], ["N", 0.1667, 0.1667, 0.3697], ["N", 0.3333, 0.5, 0.3697], ["N", 0.5, 0.8333, 0.3697], ["N", 0.5, 0.3333, 0.3697], ["N", 0.6667, 0.6667, 0.3697], ["N", 0.8333, 1.0, 0.3697], ["N", 0.6667, 0.1667, 0.3697], ["N", 0.8333, 0.5, 0.3697], ["N", 0.0, 0.8333, 0.3697], ["N", 1.0, 0.3333, 0.3697], ["H", 0.3333, 1.0, 0.3475], ["H", 0.1667, 0.1667, 0.3475], ["H", 0.3333, 0.5, 0.3475], ["H", 0.5, 0.8333, 0.3475], ["H", 0.6667, 0.6667, 0.3475], ["H", 0.6667, 0.1667, 0.3475], ["H", 0.8333, 0.5, 0.3475], ["H", 0.0, 0.8333, 0.3475], ["H", 1.0, 0.3333, 0.3475], ["Ga", 0.9918, 0.499, 0.0026], ["Ga", 0.1628, 0.8273, 0.0071], ["Ga", 0.9913, 0.992, 0.9975], ["Ga", 0.1585, 0.3323, 0.0028], ["Ga", 0.3362, 0.6631, 0.0017], ["Ga", 0.3261, 0.1617, 0.0003], ["Ga", 0.4898, 0.489, 0.9989], ["Ga", 0.662, 0.8294, 0.0007], ["Ga", 0.502, 0.9974, 0.999], ["Ga", 0.6585, 0.3254, 0.9971], ["Ga", 0.8248, 0.6598, 0.9973], ["Ga", 0.8291, 0.1619, 0.999], ["N", 0.167, 0.663, 0.0153], ["N", 0.3316, 0.9961, 0.0131], ["N", 0.1573, 0.1596, 0.0133], ["N", 0.3301, 0.4947, 0.0156], ["N", 0.4974, 0.8323, 0.0148], ["N", 0.4946, 0.3263, 0.0134], ["N", 0.6592, 0.6592, 0.0126], ["N", 0.8302, 0.9954, 0.014], ["N", 0.6639, 0.1649, 0.0136], ["N", 0.8217, 0.4948, 0.0135], ["N", 0.9938, 0.8256, 0.0132], ["N", 0.9905, 0.3306, 0.0147], ["Ga", 0.1672, 0.665, 0.0577], ["Ga", 0.3354, 0.0013, 0.0567], ["Ga", 0.165, 0.1651, 0.056], ["Ga", 0.334, 0.4994, 0.0571], ["Ga", 0.5003, 0.8339, 0.0567], ["Ga", 0.5004, 0.3332, 0.0558], ["Ga", 0.6655, 0.6653, 0.0555], ["Ga", 0.8332, 0.9999, 0.056], ["Ga", 0.6671, 0.1675, 0.0557], ["Ga", 0.8303, 0.4991, 0.0559], ["Ga", 0.9969, 0.8324, 0.0565], ["Ga", 0.998, 0.3322, 0.0568], ["N", 0.0, 0.5, 0.0703], ["N", 0.1667, 0.8333, 0.0703], ["N", 0.0, 0.0, 0.0703], ["N", 0.1667, 0.3333, 0.0703], ["N", 0.3333, 0.6667, 0.0703], ["N", 0.3333, 0.1667, 0.0703], ["N", 0.5, 0.5, 0.0703], ["N", 0.6667, 0.8333, 0.0703], ["N", 0.5, 0.0, 0.0703], ["N", 0.6667, 0.3333, 0.0703], ["N", 0.8333, 0.6667, 0.0703], ["N", 0.8333, 0.1667, 0.0703], ["Ga", 0.0, 0.5, 0.1128], ["Ga", 0.1667, 0.8333, 0.1128], ["Ga", 0.0, 0.0, 0.1128], ["Ga", 0.1667, 0.3333, 0.1128], ["Ga", 0.3333, 0.6667, 0.1128], ["Ga", 0.3333, 0.1667, 0.1128], ["Ga", 0.5, 0.5, 0.1128], ["Ga", 0.6667, 0.8333, 0.1128], ["Ga", 0.5, 0.0, 0.1128], ["Ga", 0.6667, 0.3333, 0.1128], ["Ga", 0.8333, 0.6667, 0.1128], ["Ga", 0.8333, 0.1667, 0.1128], ["N", 0.1667, 0.6667, 0.1267], ["N", 0.3333, 1.0, 0.1267], ["N", 0.1667, 0.1667, 0.1267], ["N", 0.3333, 0.5, 0.1267], ["N", 0.5, 0.8333, 0.1267], ["N", 0.5, 0.3333, 0.1267], ["N", 0.6667, 0.6667, 0.1267], ["N", 0.8333, 1.0, 0.1267], ["N", 0.6667, 0.1667, 0.1267], ["N", 0.8333, 0.5, 0.1267], ["N", 0.0, 0.8333, 0.1267], ["N", 1.0, 0.3333, 0.1267], ["Ga", 0.1667, 0.6667, 0.1691], ["Ga", 0.3333, 1.0, 0.1691], ["Ga", 0.1667, 0.1667, 0.1691], ["Ga", 0.3333, 0.5, 0.1691], ["Ga", 0.5, 0.8333, 0.1691], ["Ga", 0.5, 0.3333, 0.1691], ["Ga", 0.6667, 0.6667, 0.1691], ["Ga", 0.8333, 1.0, 0.1691], ["Ga", 0.6667, 0.1667, 0.1691], ["Ga", 0.8333, 0.5, 0.1691], ["Ga", 0.0, 0.8333, 0.1691], ["Ga", 1.0, 0.3333, 0.1691], ["N", 0.0, 0.5, 0.183], ["N", 0.1667, 0.8333, 0.183], ["N", 0.0, 0.0, 0.183], ["N", 0.1667, 0.3333, 0.183], ["N", 0.3333, 0.6667, 0.183], ["N", 0.3333, 0.1667, 0.183], ["N", 0.5, 0.5, 0.183], ["N", 0.6667, 0.8333, 0.183], ["N", 0.5, 0.0, 0.183], ["N", 0.6667, 0.3333, 0.183], ["N", 0.8333, 0.6667, 0.183], ["N", 0.8333, 0.1667, 0.183], ["Ga", 0.0, 0.5, 0.2255], ["Ga", 0.1667, 0.8333, 0.2255], ["Ga", 0.0, 0.0, 0.2255], ["Ga", 0.1667, 0.3333, 0.2255], ["Ga", 0.3333, 0.6667, 0.2255], ["Ga", 0.3333, 0.1667, 0.2255], ["Ga", 0.5, 0.5, 0.2255], ["Ga", 0.6667, 0.8333, 0.2255], ["Ga", 0.5, 0.0, 0.2255], ["Ga", 0.6667, 0.3333, 0.2255], ["Ga", 0.8333, 0.6667, 0.2255], ["Ga", 0.8333, 0.1667, 0.2255], ["N", 0.1667, 0.6667, 0.2394], ["N", 0.3333, 1.0, 0.2394], ["N", 0.1667, 0.1667, 0.2394], ["N", 0.3333, 0.5, 0.2394], ["N", 0.5, 0.8333, 0.2394], ["N", 0.5, 0.3333, 0.2394], ["N", 0.6667, 0.6667, 0.2394], ["N", 0.8333, 1.0, 0.2394], ["N", 0.6667, 0.1667, 0.2394], ["N", 0.8333, 0.5, 0.2394], ["N", 0.0, 0.8333, 0.2394], ["N", 1.0, 0.3333, 0.2394], ["H", 0.3333, 1.0, 0.2616], ["H", 0.1667, 0.1667, 0.2616], ["H", 0.3333, 0.5, 0.2616], ["H", 0.5, 0.8333, 0.2616], ["H", 0.6667, 0.6667, 0.2616], ["H", 0.6667, 0.1667, 0.2616], ["H", 0.8333, 0.5, 0.2616], ["H", 0.0, 0.8333, 0.2616], ["H", 1.0, 0.3333, 0.2616], ["O", 0.6704, 0.0132, 0.6974], ["O", 0.3721, 0.8822, 0.6976], ["O", 0.6061, 0.255, 0.89], ["O", 0.1817, 0.9577, 0.7926], ["O", 0.9617, 0.9439, 0.9592], ["O", 0.7535, 0.337, 0.7591], ["Hf", 0.855, 0.0215, 0.6742], ["O", 0.3532, 0.1763, 0.8474], ["O", 0.999, 0.9112, 0.894], ["O", 0.6998, 0.8245, 0.9098], ["Hf", 0.0885, 0.3412, 0.7965], ["O", 0.4333, 0.9664, 0.8537], ["Hf", 0.9418, 0.7587, 0.8624], ["O", 0.0935, 0.5736, 0.6996], ["O", 0.1383, 0.2524, 0.8657], ["Hf", 0.1542, 0.2089, 0.7322], ["Hf", 0.4839, 0.8334, 0.6698], ["O", 0.67, 0.8457, 0.6517], ["Hf", 0.2623, 0.2877, 0.9392], ["Hf", 0.6467, 0.8691, 0.7314], ["Hf", 0.6268, 0.0945, 0.8691], ["O", 0.6392, 0.493, 0.7818], ["O", 0.5209, 0.9685, 0.9051], ["O", 0.7956, 0.901, 0.7984], ["O", 0.1196, 0.7358, 0.8649], ["O", 0.8337, 0.1663, 0.6504], ["O", 0.1975, 0.3374, 0.6488], ["O", 0.2119, 0.7027, 0.9191], ["O", 0.6426, 0.4068, 0.8367], ["Hf", 0.211, 0.7341, 0.722], ["O", 0.9492, 0.4154, 0.8087], ["O", 0.1505, 0.3513, 0.9635], ["O", 0.3569, 0.1842, 0.6501], ["O", 0.9663, 0.3891, 0.9211], ["O", 0.6729, 0.1739, 0.8243], ["O", 0.7917, 0.1214, 0.897], ["Y", 0.4922, 0.6306, 0.9322], ["O", 0.3593, 0.3232, 0.749], ["Hf", 0.717, 0.3551, 0.8024], ["Hf", 0.0133, 0.0145, 0.7988], ["O", 0.0046, 0.5487, 0.9643], ["O", 0.0108, 0.488, 0.6456], ["O", 0.2225, 0.5116, 0.8243], ["Hf", 0.6593, 0.1869, 0.6743], ["O", 0.6836, 0.9637, 0.8482], ["Y", 0.0657, 0.3823, 0.6775], ["O", 0.339, 0.6934, 0.7487], ["O", 0.088, 0.1606, 0.9164], ["O", 0.8083, 0.6497, 0.9568], ["Hf", 0.5072, 0.3587, 0.869], ["Hf", 0.7023, 0.6871, 0.7982], ["O", 0.1446, 0.8754, 0.7095], ["Hf", 0.307, 0.8337, 0.8873], ["Y", 0.9459, 0.8055, 0.7313], ["Hf", 0.0657, 0.7541, 0.7917], ["O", 0.4093, 0.4378, 0.8419], ["O", 0.9409, 0.6353, 0.8251], ["Hf", 0.2852, 0.4718, 0.8675], ["O", 0.761, 0.7122, 0.8416], ["Hf", 0.3511, 0.3409, 0.6734], ["O", 0.376, 0.6858, 0.8723], ["O", 0.5074, 0.2228, 0.7872], ["Hf", 0.1798, 0.093, 0.878], ["Y", 0.8896, 0.5371, 0.6751], ["O", 0.5079, 0.4668, 0.7062], ["Hf", 0.8654, 0.8137, 0.9277], ["Y", 0.8485, 0.233, 0.7378], ["Y", 0.6032, 0.7467, 0.8632], ["Y", 0.3915, 0.0298, 0.8127], ["Hf", 0.3726, 0.6885, 0.7944], ["O", 0.0335, 0.0304, 0.7529], ["O", 0.5361, 0.6969, 0.8152], ["O", 0.3465, 0.6799, 0.6479], ["O", 0.0635, 0.3213, 0.7539], ["O", 0.2766, 0.9922, 0.8995], ["O", 0.6496, 0.3188, 0.9567], ["O", 0.1747, 0.2167, 0.7993], ["O", 0.0635, 0.6932, 0.7522], ["O", 0.9813, 0.1725, 0.7037], ["O", 0.3298, 0.4955, 0.7779], ["Hf", 0.4032, 0.5354, 0.7357], ["O", 0.5164, 0.5376, 0.8898], ["O", 0.5196, 0.0066, 0.9592], ["O", 0.798, 0.6058, 0.71], ["O", 0.2383, 0.1558, 0.6992], ["O", 0.831, 0.3251, 0.6971], ["O", 0.9828, 0.0019, 0.6495], ["O", 0.3141, 0.1577, 0.9602], ["O", 0.6406, 0.8211, 0.9609], ["O", 0.5007, 0.4968, 0.6489], ["O", 0.2582, 0.4545, 0.9133], ["O", 0.2176, 0.7246, 0.8094], ["Y", 0.6645, 0.6499, 0.6792], ["O", 0.7995, 0.8664, 0.7083], ["Hf", 0.152, 0.5322, 0.9408], ["O", 0.9227, 0.1535, 0.8045], ["Hf", 0.9959, 0.2578, 0.8968], ["O", 0.1982, 0.8855, 0.6492], ["O", 0.4919, 0.9058, 0.7949], ["O", 0.8159, 0.1329, 0.9599], ["O", 0.5153, 0.0157, 0.6488], ["O", 0.0468, 0.9579, 0.8406], ["Hf", 0.7024, 0.0137, 0.8054], ["Hf", 0.0757, 0.5633, 0.839], ["Hf", 0.2956, 0.0133, 0.6809], ["O", 0.3569, 0.258, 0.9032], ["O", 0.0693, 0.4372, 0.87], ["O", 0.5147, 0.1842, 0.701], ["O", 0.5977, 0.6989, 0.7561], ["O", 0.4513, 0.457, 0.959], ["O", 0.2491, 0.4104, 0.7062], ["Hf", 0.6742, 0.9892, 0.936], ["O", 0.5041, 0.7153, 0.7031], ["O", 0.6958, 0.3484, 0.6495], ["Y", 0.5783, 0.3494, 0.7374], ["O", 0.8237, 0.6602, 0.6493], ["Y", 0.4031, 0.3447, 0.7998], ["Y", 0.8254, 0.4773, 0.9321], ["Y", 0.4619, 0.1361, 0.9291], ["O", 0.3383, 0.646, 0.9624], ["O", 0.7139, 0.0304, 0.7581], ["O", 0.9017, 0.7756, 0.7793], ["O", 0.8502, 0.6452, 0.8997]]}, "structure_after_r2scan": {"lattice_angstrom": [[9.567, 5.524, 0.0], [-9.567, 5.524, 0.0], [0.0, 0.0, 46.065]], "sites_fractional": [["Ga", 0.006, 0.5023, 0.6069], ["Ga", 0.1735, 0.841, 0.6107], ["Ga", 0.0045, 0.0014, 0.6099], ["Ga", 0.1745, 0.3347, 0.6087], ["Ga", 0.3344, 0.6678, 0.6083], ["Ga", 0.3405, 0.17, 0.6096], ["Ga", 0.5043, 0.5038, 0.6088], ["Ga", 0.6721, 0.8374, 0.6093], ["Ga", 0.505, 0.006, 0.6075], ["Ga", 0.6742, 0.3413, 0.6093], ["Ga", 0.8378, 0.6701, 0.6094], ["Ga", 0.8388, 0.1707, 0.609], ["N", 0.1715, 0.6739, 0.595], ["N", 0.3395, 0.0054, 0.5948], ["N", 0.1721, 0.1669, 0.5956], ["N", 0.3376, 0.5029, 0.5948], ["N", 0.5052, 0.8376, 0.5954], ["N", 0.5059, 0.3376, 0.5954], ["N", 0.6704, 0.6711, 0.5955], ["N", 0.8371, 0.0029, 0.5954], ["N", 0.6732, 0.1728, 0.5953], ["N", 0.8388, 0.5046, 0.5945], ["N", 0.0048, 0.8362, 0.5958], ["N", 0.0067, 0.333, 0.5948], ["Ga", 0.1675, 0.6686, 0.5528], ["Ga", 0.3336, 0.0006, 0.5527], ["Ga", 0.1672, 0.1663, 0.5531], ["Ga", 0.3338, 0.5003, 0.5526], ["Ga", 0.501, 0.8339, 0.5529], ["Ga", 0.5007, 0.3336, 0.553], ["Ga", 0.6673, 0.6673, 0.553], ["Ga", 0.8339, 0.0003, 0.553], ["Ga", 0.6678, 0.1679, 0.5528], ["Ga", 0.8336, 0.5007, 0.5526], ["Ga", 0.0008, 0.8337, 0.5534], ["Ga", 0.0009, 0.3328, 0.5526], ["N", 0.0, 0.5, 0.5388], ["N", 0.1667, 0.8333, 0.5388], ["N", 0.0, 0.0, 0.5388], ["N", 0.1667, 0.3333, 0.5388], ["N", 0.3333, 0.6667, 0.5388], ["N", 0.3333, 0.1667, 0.5388], ["N", 0.5, 0.5, 0.5388], ["N", 0.6667, 0.8333, 0.5388], ["N", 0.5, 0.0, 0.5388], ["N", 0.6667, 0.3333, 0.5388], ["N", 0.8333, 0.6667, 0.5388], ["N", 0.8333, 0.1667, 0.5388], ["Ga", 0.0, 0.5, 0.4963], ["Ga", 0.1667, 0.8333, 0.4963], ["Ga", 0.0, 0.0, 0.4963], ["Ga", 0.1667, 0.3333, 0.4963], ["Ga", 0.3333, 0.6667, 0.4963], ["Ga", 0.3333, 0.1667, 0.4963], ["Ga", 0.5, 0.5, 0.4963], ["Ga", 0.6667, 0.8333, 0.4963], ["Ga", 0.5, 0.0, 0.4963], ["Ga", 0.6667, 0.3333, 0.4963], ["Ga", 0.8333, 0.6667, 0.4963], ["Ga", 0.8333, 0.1667, 0.4963], ["N", 0.1667, 0.6667, 0.4824], ["N", 0.3333, 1.0, 0.4824], ["N", 0.1667, 0.1667, 0.4824], ["N", 0.3333, 0.5, 0.4824], ["N", 0.5, 0.8333, 0.4824], ["N", 0.5, 0.3333, 0.4824], ["N", 0.6667, 0.6667, 0.4824], ["N", 0.8333, 1.0, 0.4824], ["N", 0.6667, 0.1667, 0.4824], ["N", 0.8333, 0.5, 0.4824], ["N", 0.0, 0.8333, 0.4824], ["N", 1.0, 0.3333, 0.4824], ["Ga", 0.1667, 0.6667, 0.4399], ["Ga", 0.3333, 1.0, 0.4399], ["Ga", 0.1667, 0.1667, 0.4399], ["Ga", 0.3333, 0.5, 0.4399], ["Ga", 0.5, 0.8333, 0.4399], ["Ga", 0.5, 0.3333, 0.4399], ["Ga", 0.6667, 0.6667, 0.4399], ["Ga", 0.8333, 1.0, 0.4399], ["Ga", 0.6667, 0.1667, 0.4399], ["Ga", 0.8333, 0.5, 0.4399], ["Ga", 0.0, 0.8333, 0.4399], ["Ga", 1.0, 0.3333, 0.4399], ["N", 0.0, 0.5, 0.4261], ["N", 0.1667, 0.8333, 0.4261], ["N", 0.0, 0.0, 0.4261], ["N", 0.1667, 0.3333, 0.4261], ["N", 0.3333, 0.6667, 0.4261], ["N", 0.3333, 0.1667, 0.4261], ["N", 0.5, 0.5, 0.4261], ["N", 0.6667, 0.8333, 0.4261], ["N", 0.5, 0.0, 0.4261], ["N", 0.6667, 0.3333, 0.4261], ["N", 0.8333, 0.6667, 0.4261], ["N", 0.8333, 0.1667, 0.4261], ["Ga", 0.0, 0.5, 0.3836], ["Ga", 0.1667, 0.8333, 0.3836], ["Ga", 0.0, 0.0, 0.3836], ["Ga", 0.1667, 0.3333, 0.3836], ["Ga", 0.3333, 0.6667, 0.3836], ["Ga", 0.3333, 0.1667, 0.3836], ["Ga", 0.5, 0.5, 0.3836], ["Ga", 0.6667, 0.8333, 0.3836], ["Ga", 0.5, 0.0, 0.3836], ["Ga", 0.6667, 0.3333, 0.3836], ["Ga", 0.8333, 0.6667, 0.3836], ["Ga", 0.8333, 0.1667, 0.3836], ["N", 0.1667, 0.6667, 0.3697], ["N", 0.3333, 1.0, 0.3697], ["N", 0.1667, 0.1667, 0.3697], ["N", 0.3333, 0.5, 0.3697], ["N", 0.5, 0.8333, 0.3697], ["N", 0.5, 0.3333, 0.3697], ["N", 0.6667, 0.6667, 0.3697], ["N", 0.8333, 1.0, 0.3697], ["N", 0.6667, 0.1667, 0.3697], ["N", 0.8333, 0.5, 0.3697], ["N", 0.0, 0.8333, 0.3697], ["N", 1.0, 0.3333, 0.3697], ["H", 0.3333, 1.0, 0.3475], ["H", 0.1667, 0.1667, 0.3475], ["H", 0.3333, 0.5, 0.3475], ["H", 0.5, 0.8333, 0.3475], ["H", 0.6667, 0.6667, 0.3475], ["H", 0.6667, 0.1667, 0.3475], ["H", 0.8333, 0.5, 0.3475], ["H", 0.0, 0.8333, 0.3475], ["H", 1.0, 0.3333, 0.3475], ["Ga", 0.9919, 0.5001, 0.0025], ["Ga", 0.1627, 0.8282, 0.0067], ["Ga", 0.9912, 0.9928, 0.9974], ["Ga", 0.1587, 0.3336, 0.0024], ["Ga", 0.3359, 0.664, 0.0017], ["Ga", 0.3262, 0.1633, 0.0], ["Ga", 0.49, 0.4905, 0.9987], ["Ga", 0.6619, 0.8308, 0.0004], ["Ga", 0.502, 0.9985, 0.9988], ["Ga", 0.6587, 0.3266, 0.9972], ["Ga", 0.8251, 0.6609, 0.9971], ["Ga", 0.829, 0.1628, 0.9989], ["N", 0.1669, 0.6639, 0.0152], ["N", 0.3316, 0.9974, 0.0129], ["N", 0.1574, 0.161, 0.0131], ["N", 0.3303, 0.4956, 0.0155], ["N", 0.4975, 0.8333, 0.0147], ["N", 0.4947, 0.3278, 0.0134], ["N", 0.6595, 0.6606, 0.0125], ["N", 0.8302, 0.9964, 0.0139], ["N", 0.6641, 0.1659, 0.0136], ["N", 0.8222, 0.496, 0.0135], ["N", 0.9939, 0.8267, 0.0132], ["N", 0.9907, 0.3316, 0.0146], ["Ga", 0.1672, 0.6652, 0.0576], ["Ga", 0.3355, 0.0015, 0.0565], ["Ga", 0.1649, 0.1654, 0.0558], ["Ga", 0.3339, 0.4994, 0.0569], ["Ga", 0.5003, 0.8341, 0.0565], ["Ga", 0.5004, 0.3335, 0.0557], ["Ga", 0.6654, 0.6655, 0.0553], ["Ga", 0.8331, 1.0, 0.0559], ["Ga", 0.6671, 0.1675, 0.0556], ["Ga", 0.8302, 0.4992, 0.0558], ["Ga", 0.9968, 0.8324, 0.0564], ["Ga", 0.9979, 0.3323, 0.0566], ["N", 0.0, 0.5, 0.0703], ["N", 0.1667, 0.8333, 0.0703], ["N", 0.0, 0.0, 0.0703], ["N", 0.1667, 0.3333, 0.0703], ["N", 0.3333, 0.6667, 0.0703], ["N", 0.3333, 0.1667, 0.0703], ["N", 0.5, 0.5, 0.0703], ["N", 0.6667, 0.8333, 0.0703], ["N", 0.5, 0.0, 0.0703], ["N", 0.6667, 0.3333, 0.0703], ["N", 0.8333, 0.6667, 0.0703], ["N", 0.8333, 0.1667, 0.0703], ["Ga", 0.0, 0.5, 0.1128], ["Ga", 0.1667, 0.8333, 0.1128], ["Ga", 0.0, 0.0, 0.1128], ["Ga", 0.1667, 0.3333, 0.1128], ["Ga", 0.3333, 0.6667, 0.1128], ["Ga", 0.3333, 0.1667, 0.1128], ["Ga", 0.5, 0.5, 0.1128], ["Ga", 0.6667, 0.8333, 0.1128], ["Ga", 0.5, 0.0, 0.1128], ["Ga", 0.6667, 0.3333, 0.1128], ["Ga", 0.8333, 0.6667, 0.1128], ["Ga", 0.8333, 0.1667, 0.1128], ["N", 0.1667, 0.6667, 0.1267], ["N", 0.3333, 1.0, 0.1267], ["N", 0.1667, 0.1667, 0.1267], ["N", 0.3333, 0.5, 0.1267], ["N", 0.5, 0.8333, 0.1267], ["N", 0.5, 0.3333, 0.1267], ["N", 0.6667, 0.6667, 0.1267], ["N", 0.8333, 1.0, 0.1267], ["N", 0.6667, 0.1667, 0.1267], ["N", 0.8333, 0.5, 0.1267], ["N", 0.0, 0.8333, 0.1267], ["N", 1.0, 0.3333, 0.1267], ["Ga", 0.1667, 0.6667, 0.1691], ["Ga", 0.3333, 1.0, 0.1691], ["Ga", 0.1667, 0.1667, 0.1691], ["Ga", 0.3333, 0.5, 0.1691], ["Ga", 0.5, 0.8333, 0.1691], ["Ga", 0.5, 0.3333, 0.1691], ["Ga", 0.6667, 0.6667, 0.1691], ["Ga", 0.8333, 1.0, 0.1691], ["Ga", 0.6667, 0.1667, 0.1691], ["Ga", 0.8333, 0.5, 0.1691], ["Ga", 0.0, 0.8333, 0.1691], ["Ga", 1.0, 0.3333, 0.1691], ["N", 0.0, 0.5, 0.183], ["N", 0.1667, 0.8333, 0.183], ["N", 0.0, 0.0, 0.183], ["N", 0.1667, 0.3333, 0.183], ["N", 0.3333, 0.6667, 0.183], ["N", 0.3333, 0.1667, 0.183], ["N", 0.5, 0.5, 0.183], ["N", 0.6667, 0.8333, 0.183], ["N", 0.5, 0.0, 0.183], ["N", 0.6667, 0.3333, 0.183], ["N", 0.8333, 0.6667, 0.183], ["N", 0.8333, 0.1667, 0.183], ["Ga", 0.0, 0.5, 0.2255], ["Ga", 0.1667, 0.8333, 0.2255], ["Ga", 0.0, 0.0, 0.2255], ["Ga", 0.1667, 0.3333, 0.2255], ["Ga", 0.3333, 0.6667, 0.2255], ["Ga", 0.3333, 0.1667, 0.2255], ["Ga", 0.5, 0.5, 0.2255], ["Ga", 0.6667, 0.8333, 0.2255], ["Ga", 0.5, 0.0, 0.2255], ["Ga", 0.6667, 0.3333, 0.2255], ["Ga", 0.8333, 0.6667, 0.2255], ["Ga", 0.8333, 0.1667, 0.2255], ["N", 0.1667, 0.6667, 0.2394], ["N", 0.3333, 1.0, 0.2394], ["N", 0.1667, 0.1667, 0.2394], ["N", 0.3333, 0.5, 0.2394], ["N", 0.5, 0.8333, 0.2394], ["N", 0.5, 0.3333, 0.2394], ["N", 0.6667, 0.6667, 0.2394], ["N", 0.8333, 1.0, 0.2394], ["N", 0.6667, 0.1667, 0.2394], ["N", 0.8333, 0.5, 0.2394], ["N", 0.0, 0.8333, 0.2394], ["N", 1.0, 0.3333, 0.2394], ["H", 0.3333, 1.0, 0.2616], ["H", 0.1667, 0.1667, 0.2616], ["H", 0.3333, 0.5, 0.2616], ["H", 0.5, 0.8333, 0.2616], ["H", 0.6667, 0.6667, 0.2616], ["H", 0.6667, 0.1667, 0.2616], ["H", 0.8333, 0.5, 0.2616], ["H", 0.0, 0.8333, 0.2616], ["H", 1.0, 0.3333, 0.2616], ["O", 0.671, 0.0127, 0.6969], ["O", 0.3732, 0.8805, 0.6972], ["O", 0.6083, 0.2603, 0.8903], ["O", 0.1831, 0.9635, 0.7925], ["O", 0.9615, 0.9467, 0.9591], ["O", 0.7523, 0.3359, 0.7591], ["Hf", 0.8574, 0.023, 0.6742], ["O", 0.3554, 0.183, 0.8471], ["O", 0.0003, 0.9129, 0.8942], ["O", 0.7008, 0.8273, 0.9096], ["Hf", 0.0926, 0.3477, 0.796], ["O", 0.4354, 0.9731, 0.8536], ["Hf", 0.9423, 0.761, 0.8625], ["O", 0.0957, 0.5757, 0.6999], ["O", 0.1436, 0.2586, 0.8656], ["Hf", 0.1566, 0.2122, 0.7319], ["Hf", 0.4861, 0.8328, 0.6697], ["O", 0.6724, 0.8459, 0.6514], ["Hf", 0.2633, 0.2911, 0.9388], ["Hf", 0.6479, 0.8711, 0.7311], ["Hf", 0.6294, 0.0999, 0.8687], ["O", 0.6434, 0.4962, 0.7827], ["O", 0.5228, 0.9738, 0.9048], ["O", 0.7999, 0.9062, 0.7996], ["O", 0.1215, 0.7403, 0.8648], ["O", 0.8341, 0.1659, 0.6501], ["O", 0.2009, 0.3381, 0.6489], ["O", 0.2158, 0.7081, 0.9191], ["O", 0.6436, 0.4054, 0.8371], ["Hf", 0.2128, 0.7361, 0.7223], ["O", 0.953, 0.4223, 0.808], ["O", 0.1507, 0.3536, 0.9633], ["O", 0.3593, 0.1855, 0.65], ["O", 0.9672, 0.3941, 0.9205], ["O", 0.6764, 0.1789, 0.824], ["O", 0.7944, 0.1261, 0.8966], ["Y", 0.4913, 0.6353, 0.932], ["O", 0.3591, 0.3245, 0.7496], ["Hf", 0.7234, 0.3631, 0.8025], ["Hf", 0.0163, 0.0207, 0.7988], ["O", 0.0044, 0.5503, 0.9642], ["O", 0.0134, 0.4891, 0.6456], ["O", 0.226, 0.5177, 0.8241], ["Hf", 0.6626, 0.1871, 0.6743], ["O", 0.6834, 0.9678, 0.848], ["Y", 0.071, 0.3862, 0.6777], ["O", 0.3458, 0.6995, 0.7482], ["O", 0.0898, 0.1636, 0.9159], ["O", 0.81, 0.6517, 0.9567], ["Hf", 0.5077, 0.3619, 0.8689], ["Hf", 0.7045, 0.6918, 0.7983], ["O", 0.1489, 0.8788, 0.7097], ["Hf", 0.3094, 0.8386, 0.8869], ["Y", 0.9499, 0.8101, 0.7315], ["Hf", 0.0672, 0.7598, 0.792], ["O", 0.4142, 0.4452, 0.8415], ["O", 0.9416, 0.6381, 0.825], ["Hf", 0.2892, 0.477, 0.8673], ["O", 0.7609, 0.714, 0.8417], ["Hf", 0.3557, 0.3427, 0.6736], ["O", 0.3758, 0.6915, 0.8717], ["O", 0.5082, 0.2253, 0.7865], ["Hf", 0.1803, 0.0958, 0.878], ["Y", 0.8919, 0.5377, 0.6755], ["O", 0.5137, 0.4656, 0.7067], ["Hf", 0.8662, 0.8157, 0.9276], ["Y", 0.8529, 0.2368, 0.7383], ["Y", 0.605, 0.752, 0.8631], ["Y", 0.3933, 0.0328, 0.8123], ["Hf", 0.3755, 0.6944, 0.7941], ["O", 0.0362, 0.0358, 0.7529], ["O", 0.5398, 0.7054, 0.8149], ["O", 0.3484, 0.6806, 0.6477], ["O", 0.0696, 0.3276, 0.7533], ["O", 0.2791, 0.9975, 0.8991], ["O", 0.6497, 0.3212, 0.9569], ["O", 0.176, 0.2225, 0.8001], ["O", 0.0684, 0.6996, 0.7527], ["O", 0.9857, 0.1756, 0.7033], ["O", 0.3335, 0.5006, 0.7779], ["Hf", 0.4088, 0.5375, 0.7358], ["O", 0.5105, 0.5411, 0.8896], ["O", 0.5201, 0.0092, 0.959], ["O", 0.8086, 0.617, 0.709], ["O", 0.244, 0.1586, 0.6996], ["O", 0.834, 0.3253, 0.6971], ["O", 0.9844, 0.0037, 0.6493], ["O", 0.3143, 0.161, 0.96], ["O", 0.6405, 0.8248, 0.9607], ["O", 0.5036, 0.4984, 0.649], ["O", 0.2561, 0.4575, 0.9132], ["O", 0.2215, 0.7323, 0.8092], ["Y", 0.6693, 0.6519, 0.6796], ["O", 0.8026, 0.8704, 0.7082], ["Hf", 0.1522, 0.5361, 0.9405], ["O", 0.9234, 0.1607, 0.8026], ["Hf", 0.9988, 0.2633, 0.8965], ["O", 0.2001, 0.8855, 0.6492], ["O", 0.4947, 0.912, 0.794], ["O", 0.8163, 0.1375, 0.9597], ["O", 0.5173, 0.0155, 0.6487], ["O", 0.0475, 0.9609, 0.8407], ["Hf", 0.705, 0.018, 0.8052], ["Hf", 0.079, 0.5686, 0.8388], ["Hf", 0.2984, 0.0138, 0.6809], ["O", 0.3599, 0.2624, 0.9032], ["O", 0.0681, 0.4389, 0.8693], ["O", 0.5153, 0.1802, 0.7009], ["O", 0.6029, 0.7025, 0.756], ["O", 0.4522, 0.4618, 0.9587], ["O", 0.2552, 0.4141, 0.706], ["Hf", 0.6757, 0.9936, 0.9356], ["O", 0.5076, 0.7148, 0.7026], ["O", 0.6966, 0.3468, 0.6493], ["Y", 0.5686, 0.3348, 0.7387], ["O", 0.8249, 0.6583, 0.6489], ["Y", 0.4044, 0.3466, 0.8003], ["Y", 0.8239, 0.4779, 0.9318], ["Y", 0.4636, 0.1401, 0.9289], ["O", 0.3376, 0.6478, 0.9625], ["O", 0.7187, 0.0325, 0.7577], ["O", 0.9034, 0.7805, 0.7793], ["O", 0.8485, 0.6465, 0.8994]]}, "definitions": "The barrier for holes is the channel's valence edge less the insulator's, and that for electrons is the insulator's conduction edge less the channel's. By our own rule, the glass's valence edge passes over one filled level for every 20 anions, which in oxides usually puts it 0.2 to 0.7 eV under the highest, and with nitrogen can put it further. Its conduction edge passes over up to as many empty levels that are spread over fewer than ten atoms.", "run_times": ["r²SCAN and HSE06 on the channel's crystal (4 atoms): 11 s on 16 vCPUs (Intel Xeon).", "melt, quench and vibrations of the glass with PET-MAD, 6 runs (97 atoms): 1,533 to 2,542 s each on 4 vCPUs (AMD EPYC).", "r²SCAN relaxation of the glass in the DFT code, 6 runs (97 atoms): 140 to 791 s each on 16 vCPUs (AMD EPYC, Intel Xeon).", "levels of the glass in the DFT code, once with HSE06 and twice with dielectric-dependent PBE0, 6 runs (97 atoms): 467 to 721 s each on 16 vCPUs (AMD EPYC, Intel Xeon).", "melt and quench of the insulator on the channel with PET-MAD, 10 runs (291 atoms): 1,187 to 2,361 s each on 16 vCPUs (AMD EPYC, Intel Xeon).", "r²SCAN relaxation of the stack in the DFT code, 10 runs (381 atoms): 486 to 1,016 s each on 16 vCPUs (AMD EPYC, Intel Xeon)."]}